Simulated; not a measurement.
{"formula": "Fe2NiB", "space_group": "I-4", "property": "magnetic ground state among collinear orders", "method": {"name": "r²SCAN", "program": "dft", "known_error": "On metals of V to Ni other than oxides and halides in our tests, it told rightly whether a magnet has a net moment or is an antiferromagnet in 82 of 96, made strong magnets' net moments 14% too large on average, and gave moments to 13 of 22 that have no magnetic order. Its competing phases and elements may have used one too. Put on one zero, their energies agreed within 0.13 meV per atom in nine of ten, but about one magnetic run in fifty ended in another state."}, "notes": ["The moments are spins alone, and a site's is that within a sphere whose radius is about 0.4 of its atom's shortest bond.", "A label such as Fe1 counts that element's sites, in the structure's order.", "Moments that are too large can reverse the polarisation's sign, as they do in iron.", "r²SCAN puts the magnetic metals Cr, Fe and Co too low in energy beside many of their compounds, so one that has been made can seem unstable, most of all where that element is among its competing phases.", "In our tests r²SCAN made most magnetic metals' net moments too large, a few by over half. A weak moment can be several times too large, and even a large one may not be real."], "caution": "Some of these results are doubtful; see the notes after them.", "structure": {"cell": {"a": 8.542, "c": 4.234}, "sites": [["Fe", "8g", 0.0393, 0.1345, 0.2333], ["Fe", "8g", 0.0796, 0.6157, -0.0033], ["Ni", "8g", 0.1687, 0.7198, 0.4965], ["B", "8g", 0.0524, 0.2065, 0.7363]], "relaxed_in": "r²SCAN", "starting_structure": "a calculated one from the Materials Project"}, "values": {"magnetic_order": "ferromagnetic", "kind_of_order_is_decided_in_this_method": true, "net_moment_μB_per_formula_unit": 5.53, "magnetisation_T": 1.67, "site_moments_μB": {"Fe1": 2.47, "Fe2": 2.68, "Ni": 0.63, "B": -0.16}, "spin_polarisation_at_fermi_level_percent": -52, "list_of_orders": [{"order": "parallel spins", "energy_meV_per_magnetic_atom": 0}, {"order": "spins opposed in none of the Fe1–Fe1 pairs at 2.39 Å, none of the Fe1–Fe2 pairs at 2.57 Å, all of the Fe1–Fe1 pairs at 2.60 Å and none of the Fe2–Fe2 pairs at 2.69 Å", "energy_meV_per_magnetic_atom": 91}, {"order": "spins opposed in none of the Fe1–Fe1 pairs at 2.39 Å, all of the Fe1–Fe2 pairs at 2.57 Å, none of the Fe1–Fe1 pairs at 2.60 Å and none of the Fe2–Fe2 pairs at 2.69 Å", "energy_meV_per_magnetic_atom": 99}, {"order": "spins opposed in all of the Fe1–Fe1 pairs at 2.39 Å, half of the Fe1–Fe2 pairs at 2.57 Å, half of the Fe1–Fe1 pairs at 2.60 Å and half of the Fe2–Fe2 pairs at 2.69 Å", "energy_meV_per_magnetic_atom": 177}]}, "ground_state": {"method": "r²SCAN", "program": "dft", "energy_above_hull_meV_per_atom": 61}, "notes_on_the_results": {"notes": ["By their coarse meshes of k-points, the list's energies can be several meV off.", "The polarisation is averaged over about 0.1 eV, and is negative since it favours the minority spin.", "This is the lowest state found from 13 collinear starts. The list's distances and energies, per Fe or Ni atom, are from rougher runs with fewer k-points, on the structure relaxed from parallel spins. With the two compared states relaxed and with the full k-points, the best other state lies 78 meV per Fe or Ni atom higher. The list leaves out further states, from +114 up."]}}